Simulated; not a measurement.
{"formula": "Rb3KCu2F9", "space_group": "P-3m1", "property": "electric field gradients and quadrupole couplings", "method": {"name": "r²SCAN", "program": "dft", "known_error": "In our tests on 74 crystals, none a known magnet or with a U, 83 quadrupole couplings lay typically 10% from the measured ones, but small ones can be far off, and in four salts with nearly degenerate d orbitals Fe's Mössbauer splittings were mostly 1.6 to 3 times too large."}, "notes": ["The gradients are for atoms at rest. Vzz is the tensor's principal value of largest size. A coupling is the size of eQVzz/h, for the isotope's tabulated quadrupole moment Q (Stone, IAEA, INDC(NDS)-0833, 2021). A site's number counts its element's sites in the structure's order.", "The remaining notes are on the crystal's structure and ground state.", "r²SCAN can choose the wrong magnetic order, or give one to a crystal that really has none."], "caution": "Some of these results are doubtful; see the notes after them.", "values": {"sites": {"Rb1": {"Vzz_1e21_V_per_m2": 0.83, "asymmetry": 0.93, "isotope": "87Rb", "quadrupole_coupling_size_MHz": 2.68, "highest_NQR_line_MHz": 1.52}, "Rb2": {"Vzz_1e21_V_per_m2": 1.85, "asymmetry": 0.66, "isotope": "87Rb", "quadrupole_coupling_size_MHz": 5.97, "highest_NQR_line_MHz": 3.19}, "K": {"Vzz_1e21_V_per_m2": -2.55, "asymmetry": 0.24, "isotope": "39K", "quadrupole_coupling_size_MHz": 3.72, "highest_NQR_line_MHz": 1.88}, "Cu": {"Vzz_1e21_V_per_m2": -13.5, "asymmetry": 0.04, "Vzz_axis": "towards a neighbouring F", "isotope": "63Cu", "quadrupole_coupling_size_MHz": 72.0, "highest_NQR_line_MHz": 36.0}, "F1": {"Vzz_1e21_V_per_m2": 15.7, "asymmetry": 0.03}, "F2": {"Vzz_1e21_V_per_m2": 11.6, "asymmetry": 0.02}}}, "structure": {"cell": {"a": 5.946, "c": 7.593}, "sites": [["Rb", "1a", 0, 0, 0], ["Rb", "2d", "1/3", "2/3", 0.3311], ["K", "1b", 0, 0, 0.5], ["Cu", "2d", "1/3", "2/3", 0.8552], ["F", "3e", 0.5, 0, 0], ["F", "6i", 0.1829, 0.8171, 0.7099]], "relaxed_in": "r²SCAN", "starting_structure": "a calculated one from the Alexandria database"}, "ground_state": {"method": "r²SCAN", "program": "dft", "energy_above_hull_meV_per_atom": 29, "magnetic_order": "antiferromagnetic"}, "notes_on_the_results": {"notes": ["By Löwdin's projections, Cu's d orbitals hold 8.97 electrons, and dxy + dx²−y² − (dxz + dyz)/2 − dz² is −0.35, with z along the axis of Vzz. These counts move charge from anions to cations, so they compare only between sites with like neighbours, and to about 0.03 electron. A positive imbalance makes Vzz more positive, but uneven p orbitals, which aren't counted, often outweigh it.", "The gradients are those of the magnetic state, whose order, uneven filling of the orbitals or slight distortion can give a site a gradient or an asymmetry that the structure's symmetry forbids. Where it makes a site's atoms differ, the largest is given. Vzz runs from +15.0 to +15.7 at F1 and from +7.5 to +11.6 at F2. An NQR line leaves out the hyperfine field of that order, which would split it.", "Where the asymmetry is near 1, Vzz's sign and axis say little.", "The remaining notes are on the crystal's structure and ground state.", "In its magnetic order, a distortion strains the crystal by up to 2.0% and shifts atoms by up to 0.05 Å, which is averaged out in the structure that is given.", "Without a U, the gap in r²SCAN of a compound with moments on an open d shell can be several times too narrow."]}, "run_times": {"this_property": ["r²SCAN single point with electric field gradients (30 atoms, 80 k-points, spin-polarised): 74 s on 16 vCPUs (Intel Xeon).", "r²SCAN single point (30 atoms, 80 k-points, spin-polarised): 65 s on 16 vCPUs (Intel Xeon).", "Together these used 37 vCPU-minutes."]}}